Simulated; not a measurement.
{"formula": "BiSc6S3", "space_group": "P2_1/m", "property": "relaxed structure and formation energy", "method": {"name": "r²SCAN", "program": "dft", "known_error": "On compounds other than oxides and halides in our tests, it missed measured formation enthalpies by 0.06 eV per atom and volumes by 1.6% on average. Its competing phases and elements may have used any of our builds. Put on one zero, their energies agreed within 0.13 meV per atom in nine of ten, but about one magnetic run in fifty ended in another state."}, "notes": ["The values with spin–orbit coupling rest on a further run, with no atom moved and the spins started along c. All the others leave it out.", "The hull is built from a list of measured and predicted phases of these elements, in the same method. Most of those were relaxed by a learned potential and then loosely by DFT, which in a few left the potential's cell as it was.", "In our tests the cohesive energies of 22 transition metals missed by 0.4 eV per atom on average, and a compound carries its elements' errors in proportion.", "Without spin–orbit coupling, which lowers free atoms of Tl, Pb, Bi and Po, the cohesive energy is too high.", "The states at the Fermi level are averaged over about 0.1 eV.", "A label such as Sc1 counts that element's sites, in the structure's order.", "Our list of phases has no other structure of this formula, so none was compared."], "caution": "Some of these results are doubtful; see the notes after them.", "structure": {"cell": {"a": 9.925, "b": 3.634, "c": 11.786, "beta": 101.63}, "sites": [["Bi", "2e", 0.0562, 0.25, 0.185], ["Sc", "2e", 0.1919, 0.25, 0.9556], ["Sc", "2e", 0.3792, 0.25, 0.5093], ["Sc", "2e", 0.534, 0.25, 0.1179], ["Sc", "2e", 0.6727, 0.25, 0.7357], ["Sc", "2e", 0.7932, 0.25, 0.2938], ["Sc", "2e", 0.9123, 0.25, 0.5976], ["S", "2e", 0.15, 0.25, 0.5576], ["S", "2e", 0.5184, 0.25, 0.3357], ["S", "2e", 0.6439, 0.25, 0.9428]], "relaxed_in": "r²SCAN", "before_relaxation": {"source": "a calculated one from the Alexandria database", "space_group": "P2_1/m", "cell": {"a": 10.516, "b": 3.614, "c": 11.345, "beta": 102.76}, "sites": [["Bi", "2e", 0.0572, 0.25, 0.1786], ["Sc", "2e", 0.1957, 0.25, 0.9617], ["Sc", "2e", 0.3725, 0.25, 0.5327], ["Sc", "2e", 0.5304, 0.25, 0.1321], ["Sc", "2e", 0.6893, 0.25, 0.7401], ["Sc", "2e", 0.8117, 0.25, 0.2807], ["Sc", "2e", 0.9154, 0.25, 0.5942], ["S", "2e", 0.1454, 0.25, 0.5639], ["S", "2e", 0.4796, 0.25, 0.3477], ["S", "2e", 0.6362, 0.25, 0.9473]]}}, "values": {"formation_energy_eV_per_atom": -1.381, "energy_above_hull_meV_per_atom": 91, "cohesive_energy_eV_per_atom": 4.91, "band_gap_eV": 0.0, "states_at_fermi_level_per_eV_per_atom": 0.54, "unenhanced_sommerfeld_coefficient_mJ_per_K2_per_mol_of_atoms": 1.27, "density_g_per_cm3": 4.59, "volume_Å3_per_atom": 20.82, "magnetic_order": "antiferromagnetic", "kind_of_order_is_decided_in_this_method": false, "net_moment_μB_per_formula_unit": 0.0, "formation_energy_with_spin_orbit_eV_per_atom": -1.373, "band_gap_with_spin_orbit_eV": 0.0, "states_at_fermi_level_with_spin_orbit_per_eV_per_atom": 0.54, "dimensions_of_bonding": 3, "is_polar": false, "nearest_neighbours_Å": {"Sc–S": 2.45, "Bi–Sc": 3.11}, "neighbours": {"Bi": "8 Sc at 3.11 to 3.25 Å and 2 Bi at 3.63 Å", "Sc1": "2 S at 2.57 Å (90° apart), 3 Bi (2 at 3.24 and 1 at 3.25 Å) and 7 Sc at 3.48 to 3.63 Å", "Sc2": "4 S (1 at 2.45, 2 at 2.63 and 1 at 2.69 Å) and 11 Sc at 3.05 to 3.64 Å", "Sc3": "4 S (1 at 2.52, 2 at 2.53 and 1 at 2.60 Å) and 10 Sc at 2.96 to 3.63 Å", "Sc4": "3 S (1 at 2.51 and 2 at 2.64 Å), 8 Sc at 3.14 to 3.63 Å and 2 Bi at 3.22 Å", "Sc5": "3 S (2 at 2.51 and 1 at 2.87 Å, the nearest two 93° apart), 10 Sc (1 at 2.96 and 9 at 3.46 to 3.64 Å) and 1 Bi at 3.13 Å", "Sc6": "3 S (1 at 2.50 and 2 at 2.56 Å), 2 Bi at 3.11 Å and 10 Sc at 3.14 to 3.64 Å", "S1 and S3": "6 Sc at 2.45 to 2.57 Å [SSc₆ octahedron, angles 81 to 105°]", "S2": "7 Sc at 2.60 to 2.87 Å"}, "lowest_mixture_of_other_formulas": [{"formula": "ScS", "space_group": "P6_3/mmc", "share_of_atoms": 0.6, "formation_energy_eV_per_atom": -2.123, "structure_is_by_analogy": true}, {"formula": "Sc2Bi", "space_group": "P4/nmm", "share_of_atoms": 0.3, "formation_energy_eV_per_atom": -0.66, "structure_is_by_analogy": true}, {"formula": "Sc", "share_of_atoms": 0.1}], "energy_above_that_mixture_meV_per_atom": 91}, "notes_on_the_results": {"notes": ["DFT reaches this structure both by itself and after a learned potential has taken the relaxation's first steps. No distortion of lower symmetry was looked for, except any that an order of spins or orbitals brings, so the crystal may be unstable against one.", "The crystal's relaxation moved far from the starting structure.", "Through its 2 to 4 S, each Sc shares edges with 1 to 5 Sc, and corners with 8 to 13 Sc (Sc–S–Sc 65 to 179°). That count leaves out Bi.", "The formation energy is relative to rhombohedral Bi, hcp Sc (ferromagnetic in r²SCAN, unlike the real metal; the moments lower that metal by about 40 meV per Sc atom) and orthorhombic S₈.", "The magnetic order is undecided, since the lowest states are too close to rank with confidence. Only some starts reach its moments, and DFT often gives such a metal moments that the real one lacks, so this one's may not be real."]}, "run_times": {"relaxation_and_ground_state": ["The learned potential PET-MAD, first guess at the structure, which DFT may not use (20 atoms): 10 s on 4 vCPUs (Intel Xeon).", "r²SCAN single point, 16 runs: from 18 s (20 atoms, 84 k-points, light settings) to 3.7 min (40 atoms, 42 k-points, spin-polarised, light settings) on 4 vCPUs, summing to 26 min.", "r²SCAN single point, 2 runs (40 atoms, spin-polarised, light settings): 30 s (42 k-points) and 76 s (48 k-points) on 16 vCPUs (AMD EPYC).", "r²SCAN single point, 2 runs (spin-polarised, light settings): 5 s (40 atoms, 48 k-points) and 13 s (80 atoms, 24 k-points) on one H100 GPU.", "r²SCAN relaxation, 3 runs (20 atoms, 100 k-points, spin-polarised, 5 steps): 79 s to 1.7 min each on 16 vCPUs, summing to 4.6 min.", "r²SCAN relaxation (20 atoms, 42 k-points, 9 steps): 2.3 min on 4 vCPUs (AMD EPYC 7R43).", "r²SCAN single point (20 atoms, 210 k-points, spin-polarised): 19 min on 4 vCPUs (Intel Xeon 6975P-C).", "r²SCAN single point with band energies (20 atoms, 210 k-points, bands at 161 k-points, spin-polarised): 2.5 min on 16 vCPUs (AMD EPYC).", "r²SCAN single point with density of states (20 atoms, 48 k-points, 384-point k-mesh for the density of states, spin-polarised): 4.2 min on 4 vCPUs (Intel Xeon 6975P-C).", "r²SCAN+SOC single point with density of states (20 atoms, 48 k-points, 384-point k-mesh for the density of states): 53 s on one H100 GPU.", "Together these used 5.8 vCPU-hours and 71 s of an H100."]}}